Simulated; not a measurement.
{"material": "Y(0001) on SiO₂(101) (α-cristobalite structure)", "family": "metal films on ceramics with which they would react", "design": {"metal": "Y(0001)", "substrate": "cristobalite-SiO2(101)"}, "interface": "Y(0001) on SiO₂(101) (α-cristobalite structure)", "metal_structure": "hcp", "model": "A clean film on a clean face, at 0 K. It is strained to a common cell with at least six of its atoms to a layer, and never to a smaller one or a multiple of that, even where the two lattices match, so it usually meets the face at many different sites. The work of adhesion is the work to part them, or twice the metal's surface energy if that is less. The contact angle follows from it by the Young–Dupré equation.", "method": "r²SCAN+rVV10 with PAW, in the DFT code. The learned potential PET-MAD searched for the face's reconstruction and the film's placing, and DFT relaxed the lowest that it found, with the ceramic's lower half held and the film's outer layers rigid. There is no dipole correction. The search had left different reconstructions on the slab's top and its underside, and the film was laid on each. The first is the top's, and the second is the underside's, copied to the top. The work is counted from the more stable interface, which is the second, to the lower of the two bare slabs and of the two free films. The structures, the distances and the work before the sides relax are that interface's. The ceramic's surface energy is that of a slab with the lower of those two reconstructions on both sides, by r²SCAN+rVV10, with its own PAW datasets and a smooth cutoff centred on 540 eV. Each material's crystal, the ceramic's surface energy and the metal's were calculated once beforehand, and aren't among this design's timed runs. The crystals are from the DFT code, and a surface energy whose method isn't given above is from the DFT code.", "check_against_measurements": {"summary": "This method failed its check. On 45 pairs that would react, changes in the work of adhesion were 1.3 J/m² from those of liquid drops, mostly read at second hand, where 0.45 was allowed and predicting none gives 0.94. Under half of the large changes had the right sign. The drops' works were divided by 0.78, for temperature. A real drop lies on the products of its reaction, while this film lies on the unreacted crystal. The angle was not scored, and the height and any barrier are unchecked.", "properties": {}}, "caution": "Some of these results are doubtful; see the notes after them.", "work_of_adhesion_J_per_m2": null, "work_to_part_J_per_m2": null, "work_to_part_before_sides_relax_J_per_m2": null, "work_to_part_by_PET_MAD_J_per_m2": null, "given_back_as_sides_relax_J_per_m2": null, "contact_angle_degrees": null, "metal_surface_energy_J_per_m2": 1.21, "ceramic_surface_energy_mean_of_both_faces_J_per_m2": 0.78, "first_layer_above_highest_ceramic_atom_angstrom": null, "first_layer_to_nearest_ceramic_atom": null, "in_the_top_angstrom_of_a_cell_of_the_bare_face": "1 O, for the reconstruction under the film", "area_angstrom2": 81.6, "film_principal_strains": [0.0096, -0.0078], "angle_as_laid_between_film_shortest_in_plane_bond_and_face_shortest_repeat_degrees": 18.8, "k_mesh": [3, 3, 1], "electron_barrier_with_HSE06_edges_eV": null, "ceramic_HSE06_gap_on_its_mesh_eV": 7.63, "barrier_range_over_the_middle_atoms_eV": null, "barrier_definition": "The bulk's HSE06 conduction edge, lined up on the electrostatic potential at the slab's middle atoms, less the slab's r²SCAN+rVV10 Fermi level. The range is the span of those atoms' line-ups. That span is between single sites of a thin, relaxed slab, and isn't the mean's error. In 173 test designs the innermost atoms alone moved the mean by at most about 0.25 eV.", "crystals": ["SiO₂ is indexed in P41212, with a = 4.897 Å, c = 6.746 Å, as DFT relaxed it. It started from the Crystallography Open Database's entry 9009686, which PET-MAD relaxed first."], "structure_relaxed_by_PET_MAD": {"cell_angstrom": [[-8.336, 4.897, 0.0], [-8.336, -4.897, 0.0], [0.0, 0.0, 37.491]], "elements": ["O", "O", "O", "O", "Si", "Si", "O", "O", "Si", "Si", "O", "O", "O", "O", "Si", "Si", "O", "O", "Si", "Si", "O", "O", "O", "O", "O", "O", "O", "O", "Si", "Si", "O", "O", "Si", "Si", "O", "O", "O", "O", "Si", "Si", "O", "O", "Si", "Si", "O", "O", "O", "O", "O", "O", "O", "O", "Si", "Si", "O", "O", "Si", "Si", "O", "O", "O", "O", "Si", "Si", "O", "O", "Si", "Si", "O", "O", "O", "O", "O", "O", "O", "O", "Si", "Si", "O", "O", "Si", "Si", "O", "O", "O", "O", "Si", "Si", "O", "O", "Si", "Si", "O", "O", "O", "O", "Y", "Y", "Y", "Y", "Y", "Y", "Y", "Y", "Y", "Y", "Y", "Y", "Y", "Y", "Y", "Y", "Y", "Y", "Y", "Y", "Y", "Y", "Y", "Y", "Y", "Y", "Y", "Y"], "positions_angstrom": [[-5.527, 2.805, 5.5], [-5.527, -2.092, 5.5], [-7.74, -3.398, 6.55], [-7.74, 1.498, 6.55], [-8.752, -3.938, 7.697], [-8.752, 0.959, 7.697], [-9.18, -0.573, 7.425], [-9.18, 4.324, 7.425], [-13.265, -1.136, 6.72], [-4.929, -1.136, 6.72], [-5.401, 0.38, 6.678], [-13.737, 0.38, 6.678], [-5.673, 2.808, 7.857], [-5.673, -2.089, 7.857], [-6.161, 1.785, 6.639], [-6.161, -3.112, 6.639], [-10.084, -3.034, 7.692], [-10.084, 1.863, 7.692], [-10.458, -1.474, 7.845], [-10.458, 3.423, 7.845], [-11.669, -1.141, 6.838], [-3.333, -1.141, 6.838], [-7.99, 1.087, 9.103], [-7.99, -3.81, 9.103], [-10.878, -1.165, 9.364], [-2.543, -1.165, 9.364], [-5.753, 1.016, 10.438], [-14.089, 1.016, 10.438], [-7.338, 0.741, 10.53], [-7.338, -4.156, 10.53], [-7.6, 4.087, 10.88], [-7.6, -0.81, 10.88], [-11.242, -1.03, 10.928], [-2.906, -1.03, 10.928], [-3.278, 0.513, 11.217], [-11.613, 0.513, 11.217], [-12.52, -1.937, 11.312], [-4.184, -1.937, 11.312], [-4.594, 1.408, 11.488], [-12.93, 1.408, 11.488], [-8.035, 1.65, 11.67], [-8.035, -3.246, 11.67], [-8.396, -1.706, 11.965], [-8.396, 3.191, 11.965], [-9.984, -1.459, 11.833], [-9.984, 3.438, 11.833], [-5.145, 1.168, 13.004], [-13.44, 1.149, 13.02], [-7.958, 3.58, 13.479], [-7.952, -1.326, 13.48], [-3.045, 1.148, 14.591], [-11.381, 0.929, 14.691], [-4.62, 0.817, 14.468], [-12.977, 0.768, 14.5], [-13.365, -0.76, 14.866], [-4.86, -0.747, 14.808], [-8.422, -1.011, 14.975], [-8.514, 3.853, 14.953], [-8.888, -4.387, 15.185], [-8.828, 0.541, 15.182], [-9.701, -1.898, 15.426], [-9.831, 2.972, 15.298], [-10.135, -3.441, 15.545], [-10.126, 1.411, 15.554], [-5.438, 1.657, 15.598], [-13.714, 1.697, 15.61], [-5.77, 3.194, 15.931], [-5.625, -1.639, 15.902], [-7.353, 3.454, 16.013], [-7.197, -1.335, 15.98], [-2.239, 1.216, 17.1], [-10.426, 1.26, 17.161], [-13.573, -1.382, 17.445], [-5.013, -1.288, 17.374], [-9.75, -3.507, 19.612], [-9.781, 1.175, 19.728], [-2.632, 0.968, 18.611], [-10.965, 0.935, 18.618], [-11.408, -0.603, 18.781], [-2.957, -0.583, 18.909], [-15.307, -0.831, 19.72], [-6.907, -0.832, 19.96], [-7.568, -0.017, 18.691], [-15.698, 0.407, 18.706], [-7.656, 2.651, 19.406], [-7.594, -2.251, 20.319], [-8.188, 1.163, 19.654], [-8.195, -3.675, 19.869], [-3.92, 1.848, 19.056], [-12.21, 1.871, 19.043], [-12.716, -1.53, 18.776], [-4.282, -1.49, 18.766], [-13.733, -1.048, 19.996], [-5.325, -1.024, 19.947], [-7.447, 0.406, 20.991], [-16.123, -0.013, 20.972], [-16.618, -0.453, 23.306], [-20.208, 0.213, 23.572], [-22.557, -2.607, 23.621], [-23.818, 0.852, 23.339], [-26.207, -1.916, 23.624], [-27.338, 1.625, 23.535], [-21.371, 3.673, 23.479], [-24.588, -3.329, 26.244], [-19.837, 2.288, 26.286], [-22.21, -0.505, 26.247], [-23.399, 2.996, 26.175], [-25.769, 0.195, 26.239], [-18.628, -1.206, 26.237], [-29.326, 0.88, 26.259], [-16.633, -0.496, 29.149], [-20.205, 0.204, 29.149], [-22.587, -2.595, 29.149], [-23.778, 0.903, 29.149], [-26.16, -1.895, 29.149], [-27.35, 1.603, 29.149], [-21.396, 3.702, 29.149], [-24.572, -3.294, 31.991], [-19.808, 2.302, 31.991], [-22.19, -0.496, 31.991], [-23.381, 3.002, 31.991], [-25.763, 0.204, 31.991], [-18.618, -1.195, 31.991], [-29.335, 0.903, 31.991]]}, "structure_relaxed_by_DFT": {"cell_angstrom": [[-8.336, 4.897, 0.0], [-8.336, -4.897, 0.0], [0.0, 0.0, 37.491]], "elements": ["O", "O", "O", "O", "Si", "Si", "O", "O", "Si", "Si", "O", "O", "O", "O", "Si", "Si", "O", "O", "Si", "Si", "O", "O", "O", "O", "O", "O", "O", "O", "Si", "Si", "O", "O", "Si", "Si", "O", "O", "O", "O", "Si", "Si", "O", "O", "Si", "Si", "O", "O", "O", "O", "O", "O", "O", "O", "Si", "Si", "O", "O", "Si", "Si", "O", "O", "O", "O", "Si", "Si", "O", "O", "Si", "Si", "O", "O", "O", "O", "O", "O", "O", "O", "Si", "Si", "O", "O", "Si", "Si", "O", "O", "O", "O", "Si", "Si", "O", "O", "Si", "Si", "O", "O", "O", "O", "Y", "Y", "Y", "Y", "Y", "Y", "Y", "Y", "Y", "Y", "Y", "Y", "Y", "Y", "Y", "Y", "Y", "Y", "Y", "Y", "Y", "Y", "Y", "Y", "Y", "Y", "Y", "Y"], "positions_angstrom": [[-5.527, 2.805, 5.5], [-5.527, -2.092, 5.5], [-7.74, -3.398, 6.55], [-7.74, 1.498, 6.55], [-8.752, -3.938, 7.697], [-8.752, 0.959, 7.697], [-9.18, -0.573, 7.425], [-9.18, 4.324, 7.425], [-13.265, -1.136, 6.72], [-4.929, -1.136, 6.72], [-5.401, 0.38, 6.678], [-13.737, 0.38, 6.678], [-5.673, 2.808, 7.857], [-5.673, -2.089, 7.857], [-6.161, 1.785, 6.639], [-6.161, -3.112, 6.639], [-10.084, -3.034, 7.692], [-10.084, 1.863, 7.692], [-10.458, -1.474, 7.845], [-10.458, 3.423, 7.845], [-11.669, -1.141, 6.838], [-3.333, -1.141, 6.838], [-7.99, 1.087, 9.103], [-7.99, -3.81, 9.103], [-10.878, -1.165, 9.364], [-2.543, -1.165, 9.364], [-5.753, 1.016, 10.438], [-14.089, 1.016, 10.438], [-7.338, 0.741, 10.53], [-7.338, -4.156, 10.53], [-7.6, 4.087, 10.88], [-7.6, -0.81, 10.88], [-11.242, -1.03, 10.928], [-2.906, -1.03, 10.928], [-3.278, 0.513, 11.217], [-11.613, 0.513, 11.217], [-12.52, -1.937, 11.312], [-4.184, -1.937, 11.312], [-4.594, 1.408, 11.488], [-12.93, 1.408, 11.488], [-8.035, 1.65, 11.67], [-8.035, -3.246, 11.67], [-8.396, -1.706, 11.965], [-8.396, 3.191, 11.965], [-9.984, -1.459, 11.833], [-9.984, 3.438, 11.833], [-5.166, 1.158, 12.978], [-13.464, 1.136, 12.991], [-7.949, 3.576, 13.461], [-7.942, -1.324, 13.46], [-3.049, 1.082, 14.508], [-11.373, 0.983, 14.591], [-4.636, 0.784, 14.452], [-12.968, 0.755, 14.476], [-13.314, -0.79, 14.796], [-4.928, -0.777, 14.744], [-8.444, -1.035, 14.967], [-8.486, 3.852, 14.958], [-8.891, -4.39, 15.129], [-8.849, 0.518, 15.136], [-9.743, -1.926, 15.333], [-9.789, 2.957, 15.297], [-10.164, -3.474, 15.505], [-10.138, 1.398, 15.541], [-5.427, 1.65, 15.565], [-13.738, 1.667, 15.561], [-5.708, 3.201, 15.921], [-5.646, -1.67, 15.888], [-7.291, 3.485, 15.975], [-7.227, -1.384, 15.961], [-2.306, 1.186, 17.02], [-10.505, 1.199, 17.096], [-13.451, -1.36, 17.376], [-4.989, -1.314, 17.307], [-9.727, -3.513, 19.482], [-9.77, 1.253, 19.644], [-2.639, 0.941, 18.571], [-10.968, 0.917, 18.612], [-11.354, -0.636, 18.78], [-2.945, -0.623, 18.814], [-15.292, -0.807, 19.737], [-6.91, -0.785, 19.941], [-7.568, 0.049, 18.673], [-15.659, 0.43, 18.701], [-7.624, 2.696, 19.295], [-7.613, -2.201, 20.211], [-8.172, 1.234, 19.657], [-8.188, -3.649, 19.851], [-3.933, 1.815, 18.993], [-12.244, 1.837, 18.975], [-12.682, -1.539, 18.778], [-4.288, -1.512, 18.738], [-13.709, -1.034, 19.941], [-5.328, -0.988, 19.861], [-7.444, 0.445, 20.968], [-16.12, 0.023, 20.953], [-16.639, -0.443, 23.239], [-20.24, 0.276, 23.522], [-22.555, -2.579, 23.715], [-23.857, 0.925, 23.272], [-26.232, -1.896, 23.682], [-27.345, 1.674, 23.49], [-21.362, 3.694, 23.477], [-24.601, -3.327, 26.319], [-19.866, 2.292, 26.35], [-22.228, -0.488, 26.306], [-23.42, 2.999, 26.222], [-25.779, 0.219, 26.281], [-18.637, -1.183, 26.256], [-29.331, 0.88, 26.323], [-16.638, -0.482, 29.169], [-20.211, 0.218, 29.169], [-22.592, -2.58, 29.169], [-23.783, 0.918, 29.169], [-26.165, -1.881, 29.169], [-27.356, 1.617, 29.169], [-21.401, 3.716, 29.169], [-24.577, -3.28, 32.011], [-19.814, 2.317, 32.011], [-22.195, -0.482, 32.011], [-23.386, 3.016, 32.011], [-25.768, 0.218, 32.011], [-18.623, -1.181, 32.011], [-29.34, 0.918, 32.011]]}, "notes_on_the_results": {"warnings": ["The face's reconstructions come from short searches, so the film or the bare face may prefer yet another.", "By PET-MAD's energies of known phases, these two would react, by 1.07 eV an atom. This is their contact before any new phase has grown."], "why_null": "Values of work_of_adhesion_J_per_m2, work_to_part_J_per_m2, work_to_part_before_sides_relax_J_per_m2, work_to_part_by_PET_MAD_J_per_m2, given_back_as_sides_relax_J_per_m2, contact_angle_degrees, first_layer_above_highest_ceramic_atom_angstrom, first_layer_to_nearest_ceramic_atom, electron_barrier_with_HSE06_edges_eV and barrier_range_over_the_middle_atoms_eV that aren't known to be sound are left out."}, "run_times": ["search of a film's placings with PET-MAD (124 atoms): 183 s on 16 vCPUs (AMD EPYC).", "r²SCAN+rVV10 relaxation of a slab, 6 runs (28 to 124 atoms): 41 to 2,645 s each on 16 vCPUs (Intel Xeon).", "r²SCAN+rVV10 single point of a bare slab, 2 runs (96 atoms): 45 to 71 s each on 16 vCPUs (Intel Xeon).", "r²SCAN+rVV10 single point of a bare film in the DFT code, 2 runs (28 atoms): 25 to 40 s each on 16 vCPUs (Intel Xeon).", "r²SCAN+rVV10 single point of a joined cell, 2 runs (124 atoms): 123 to 133 s each on 16 vCPUs (Intel Xeon).", "r²SCAN+rVV10 single point of a crystal (12 atoms): 40 s on 16 vCPUs (Intel Xeon).", "HSE06 single point of a crystal (12 atoms): 16 s on 16 vCPUs (Intel Xeon).", "search of a film's placings with PET-MAD (124 atoms): 149 s on 16 vCPUs (AMD EPYC).", "r²SCAN+rVV10 relaxation of a joined cell (124 atoms): 487 s on 16 vCPUs (Intel Xeon).", "r²SCAN+rVV10 relaxation of a bare slab, 2 runs (96 atoms): 92 to 150 s each on 16 vCPUs (Intel Xeon).", "r²SCAN+rVV10 relaxation of a bare film in the DFT code, 2 runs (28 atoms): 75 to 84 s each on 16 vCPUs (AMD EPYC, Intel Xeon)."]}